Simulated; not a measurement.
{"formula": "Ti4Ir5Ga", "space_group": "P4/mmm", "property": "optical response and colour of a metal", "method": {"name": "r²SCAN", "program": "dft", "known_error": "In our tests on 21 metals, its reflectance near 633 nm missed the measured one by 4 percentage points in the median, but by 19 to 28 in copper, TiN and AuAl₂, and in an earlier test by 38 in VN."}, "notes": ["The spectrum is that of independent particles, without local fields or spin–orbit coupling. The free electrons' damping isn't calculated, but taken as 0.1 eV. The transitions between bands are smeared by 0.1 eV, and their lifetimes, which would smooth peaks and dips, are left out.", "A reflectance is a flat surface's at normal incidence, and the colour is that of its mirror reflection in daylight. They and ε are means over polarisations. The film is free-standing and has that mean ε, and the sunlight is AM1.5G. The sphere is far smaller than the wavelength, and a value for a range is a mean over photon energy.", "The lowest plasmon is taken as the first energy at which ε₁ rises through zero with an ε₂ under 2, or under 5 if that zero is sharp. The strongest peak of energy loss can lie far higher. Over 8 eV ε₁ often grazes zero, so the plasmon can be many eV wide, and another zero could have counted. Its energy hasn't been tested against measurement."], "values": {"unscreened_plasma_energy_of_free_electrons_eV": 5.18, "least_unscreened_plasma_energy_over_polarisations_eV": 5.12, "polarisation_of_plasmon_and_onset": "none, as they are those of the mean ε", "lowest_plasmon_eV": 13.44, "interband_onset_eV": null, "reflectance_percent": {"450 nm": 54, "550 nm": 56, "633 nm": 53, "650 nm": 52}, "permittivity_at_633_nm": {"ε1": 16, "ε2": 25}, "interband_ε2": {"0.5 eV": 40, "0.75 eV": 21, "1 eV": 11, "1.25 eV": 16, "1.5 eV": 21, "2 eV": 26, "3 eV": 23, "5 eV": 14}, "colour_CIELAB": {"L*": 79, "a*": -1, "b*": 2, "C*": 2}, "sunlight_absorbed_by_an_opaque_piece_percent": 44, "daylight_through_a_10_nm_film_percent": 15, "width_of_hyperbolic_range_eV": 0.0, "absorption_of_a_small_sphere_in_water_um2_per_um3": {"400 to 700 nm": 8.9, "700 to 1350 nm": 5.1}, "mean_interband_ε2_from_800_to_2500_nm": 19}, "structure": {"cell": {"a": 2.925, "c": 17.146}, "sites": [["Ti", "2g", 0, 0, 0.1014], ["Ti", "2g", 0, 0, 0.3051], ["Ir", "1c", 0.5, 0.5, 0], ["Ir", "2h", 0.5, 0.5, 0.2016], ["Ir", "2h", 0.5, 0.5, 0.4045], ["Ga", "1b", 0, 0, 0.5]], "relaxed_in": "r²SCAN", "starting_structure": "a calculated one from the Alexandria database"}, "ground_state": {"method": "r²SCAN", "program": "dft", "energy_above_hull_meV_per_atom": 53, "magnetic_order": "none"}, "notes_on_the_results": {"notes": ["The free electrons' plasma energy is 5.18 eV (5.1 across c and 5.3 along c). The mean ε₁ first rises through zero at 1.09 eV, but with an ε₂ of 13 that is too damped to count as a plasmon. The lowest zero that is sharp, or has little loss, is the plasmon at 13.44 eV.", "Up to 8 eV, the mean ε₂ of the transitions between bands has a local peak of 29 at 2.2 eV. It is already over 1 at 0.3 eV, the lowest energy that is looked at, so no onset is given. A clear window, in which it stays under 1 just above the plasmon, is looked for only where the plasmon lies under 5 eV.", "At 633 nm, depending on the polarisation, it reflects 54% across c and 52% along c, a contrast of 2 points.", "Between 0.5 and 5 eV, a small sphere of it in water absorbs with its most prominent peak at 0.98 eV, where its cross-section for each volume is 6.2 μm² per μm³ and ε is −0.67 + 12i for the polarisation that absorbs most. By 5 eV that cross-section has risen further, to 39. The sphere's plasmon needs ε₁ near −3.5 and a small ε₂.", "From 3.04 eV to 4.08 eV, ε₁ is negative for one polarisation and positive for another, and that is the widest of several such stretches. But to count as hyperbolic it has to be larger in size than ε₂ in both, and no such range is 0.05 eV wide. Within that stretch it comes nearest at 3.69 eV, where ε is −2.7 + 19i across c and 3.3 + 22i along c."]}, "run_times": {"this_property": ["r²SCAN single point with independent-particle optics (10 atoms, 484 k-points, 242-point k-mesh for the optics, 168 bands, k·p interpolation between the k-points): 3.1 min on 4 vCPUs (AMD EPYC)."]}}